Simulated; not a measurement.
{"material": "A free film of wurtzite (P6₃mc) AlN with (0001) faces, 6 layers of cations thick, in a 2×2 cell, at its crystal's own lattice, with 4 × (F⁻ added on the polarisation's positive face and H⁺ added on its negative one) in the cell", "series": ["A free film of wurtzite (P6₃mc) AlN with (0001) faces, 6 layers of cations thick, in a 2×2 cell, at its crystal's own lattice. What changes is what cancels the polarisation's bound charge.", "A free film of wurtzite (P6₃mc) AlN with (0001) faces, 6 layers of cations thick, in a 2×2 cell, at its crystal's own lattice, with n × (F⁻ added on the polarisation's positive face and H⁺ added on its negative one) in the cell. What changes is the number n.", "A free film of a compound in the phase wurtzite (P6₃mc) with (0001) faces, 6 layers of cations thick, in a 2×2 cell, at its crystal's own lattice, with 4 × (F⁻ added on the polarisation's positive face and H⁺ added on its negative one) in the cell. What changes is the compound."], "method": "Plane-wave PAW DFT in VASP 6.6.1, with static nuclei and a 600 eV cutoff, on a neutral periodic film of Al24N24F4H4 with 14 Å of vacuum and a dipole correction. It was cut from the crystal's r²SCAN+rVV10 structure (indexed on a cell of 3.102, 3.102 and 4.970 Å at 90.0°, 90.0° and 120.0°), with a face of 6.203 × 6.203 Å at 60.0°. Energies are on a 3×3 k-mesh. There is no vibrational energy, substrate or electrode. The learned potential PET-MAD, with an electrostatic term of ours, relaxed 918 arrangements of a face on 1 cut of the crystal, with the inside held, and then 27 whole films. With its steps, r²SCAN+rVV10 relaxed 4 structures, and this is the lowest that keeps the phase. The others ended +0.00, +0.00 and +0.01 eV from it. No larger cell was searched, and no other phase unless the film fell into it. Its cations were cut only as they can be in the face's smallest cell. Every atom was free, with no symmetry. The other functionals' values are single points on that structure and on its crystal's. By our own marks, a film keeps its phase if at most a twentieth of its middle layers' bonds break, as few are new, and as vectors they lie within 0.28 Å of the crystal's on average. A bond that moves by over 1.2 Å counts as broken.", "known_errors": ["We have no measured energy for this sort of ending.", "The crystals' ionisation energies in HSE06, one-shot or self-consistent, against 9 from photoemission on oxides and GaN: 7% off on average (our mark is 10%), and 3 are too large in size; the changes between them are 71% off (mark 50%), and 24 of 27 go the right way. This missed our marks.", "A search with twice the effort, from another seed, found a lower form, by over 0.02 J/m², in 3 of 34 films with an ending or moved ions that keep their phase. The largest gain was 0.09 J/m², or 8% of their mean surface energy.", "The records give the forms so found, but a film with no such start may have missed as much.", "With hydrogen on the faces, the levels depend on which of several nearly tied arrangements is lowest. In 33 of our first 94 watered films with several forms, those within 0.1 eV of each other differed by over 0.5 eV in the vacuum's step, and by up to 1.9 eV, or 30% of an ionisation energy.", "In PBEsol, Quantum ESPRESSO's energies for each area differ from VASP's by 1.1% on average, in 82 of our bare films.", "On average over the 39 of our bare AlN films that had both, one-shot HSE06 differs from self-consistent HSE06 by 0.2% in the energy for each area, +0.12 eV (+1.9%) in the ionisation energy and +0.01 eV (+0.3%) in the gap."], "doubts": ["Some of these results are doubtful; see the notes after them."], "thickness_at_the_crystal's_density_nm": 1.49, "r²SCAN+rVV10_phase": "Of the 48 bonds that its middle has as cut, it has broken 0, and it has made 0 new. As vectors they lie 0.09 Å from the crystal's. The coordination there is 4.0. So it keeps its phase.", "energies": {"about": "The film's energy over that of its crystal and the gases, for the area of its two faces, so it's their mean. The cell takes up 4 HF, as free molecules at 0 K.", "excess_energy_J_per_m2": {"r²SCAN+rVV10": 0.168, "r²SCAN": 0.076, "PBEsol": 0.079, "LDA": -0.059}, "the_compound's_usual_phase": "wurtzite (P6₃mc)", "the_film's_energy_over_that_phase's_crystal_and_the_gases_meV_per_cation": {"r²SCAN+rVV10": 29.2, "r²SCAN": 13.2, "PBEsol": 13.7, "LDA": -10.2}, "energy_of_the_change_from_the_bare_film_eV": {"for": "each pair of charges", "r²SCAN+rVV10": -3.988, "r²SCAN": -3.905, "PBEsol": -3.674, "LDA": -3.921, "methods_agree_on_the_sign": "yes"}}, "r²SCAN+rVV10_stress": {"about": "The film's stress beyond its crystal's, as the mean of its two faces. It's positive where a face would shrink, and x is along the cell's first axis.", "excess_stress_N_per_m": {"xx": 4.24, "yy": 4.25, "xy": 0.04}}, "r²SCAN+rVV10_polarisation": {"the_crystal's_bound_charge_by_formal_charges": "2.84 e on each face of the cell (136 μC/cm²), positive on the top", "opposite_charge_of_the_moved_ions_e": 4, "cations'_mean_shift_against_the_anions_along_x_y_and_the_normal_A": {"in_the_crystal": [0.0, 0.0, 0.588], "in_the_film's_middle": [0.0, 0.0, 0.684]}, "about_that_shift": "The film's is the crystal's, plus the mean change in each middle cation's offset from the centre of the 5 anions that are its nearest in the unstrained crystal.", "that_shift_in_the_middle_along_the_crystal's_as_percent_of_it": 116}, "levels_eV": {"the_top's_vacuum_over_the_bottom's": {"r²SCAN+rVV10": 5.15, "r²SCAN": 5.27, "PBEsol": 5.05, "LDA": 5.19}, "a_triplet's_energy_over_this_state_in_r²SCAN+rVV10": "about 1.8. "}, "r²SCAN+rVV10_structure": {"about": "Coordinations are Hoppe's effective ones, with their weighted bond lengths. An anion's charge is Bader's, with its hydrogens'. A face's anions are those down to 1.2 Å under its outer layer of cations.", "space_group_within_0.05_A": "P3", "its_cut_leaves_two_like_faces": false, "the_crystal": {"coordination": 4.0, "bond_A": 1.888, "bader_charge_e": 2.42, "anions": ["8 N on 4 cations at 1.89 Å, -2.42 e"]}, "layers_of_cations_from_the_top": {"coordination": [5.1, 3.9, 4.0, 4.0, 3.9, 4.0], "bond_A": [1.962, 1.894, 1.893, 1.893, 1.894, 1.881], "bader_charge_e": [2.47, 2.41, 2.41, 2.41, 2.41, 2.41]}, "spacings_between_them_A": [2.601, 2.522, 2.521, 2.521, 2.528], "their_changes_from_the_crystal's_percent": [4.7, 1.5, 1.5, 1.4, 1.8], "each_face's_anions_and_any_foreign_ones_inside": {"top": ["3 F on 2 cations at 1.95 Å, -0.90 e", "1 F on 3 cations at 2.08 Å, -0.91 e", "4 N on 4 cations at 1.93 Å, -2.26 e"], "bottom": ["4 NH on 3 cations at 1.90 Å, -1.72 e"]}, "cell_A": [[6.203, 0.0, 0.0], [3.102, 5.372, 0.0], [0.0, 0.0, 29.5]], "fractional_positions": {"F": "0.4681 0.9623 0.7633; 0.0677 0.4728 0.7633; 0.9601 0.0699 0.7633; 0.5027 0.4997 0.7599", "Al": "0.1660 0.1674 0.7262; 0.6332 0.6898 0.7221; 0.6878 0.1781 0.7220; 0.1733 0.6366 0.7218; 0.8317 0.8346 0.6364; 0.3373 0.3277 0.6344; 0.3252 0.8358 0.6344; 0.8337 0.3397 0.6343; 0.1644 0.6666 0.5495; 0.6643 0.6697 0.5495; 0.6673 0.1669 0.5495; 0.1655 0.1677 0.5489; 0.8317 0.3349 0.4639; 0.3318 0.8340 0.4639; 0.3325 0.3342 0.4639; 0.8320 0.8344 0.4638; 0.1653 0.1677 0.3785; 0.1653 0.6676 0.3784; 0.6652 0.6678 0.3784; 0.6653 0.1677 0.3784; 0.8319 0.3343 0.2927; 0.3319 0.3342 0.2927; 0.3319 0.8343 0.2927; 0.8319 0.8343 0.2927", "N": "0.8311 0.8350 0.6999; 0.3538 0.3111 0.6962; 0.3082 0.8360 0.6962; 0.8350 0.3560 0.6961; 0.1635 0.6637 0.6119; 0.6710 0.1662 0.6118; 0.6611 0.6735 0.6118; 0.1656 0.1676 0.6110; 0.8315 0.3358 0.5262; 0.3311 0.8338 0.5262; 0.3335 0.3335 0.5262; 0.8320 0.8344 0.5261; 0.1653 0.1677 0.4408; 0.6651 0.6679 0.4407; 0.1653 0.6674 0.4407; 0.6656 0.1677 0.4407; 0.8320 0.3344 0.3551; 0.3320 0.3343 0.3551; 0.3318 0.8344 0.3551; 0.8320 0.8343 0.3551; 0.1653 0.6676 0.2715; 0.6652 0.6676 0.2715; 0.1652 0.1676 0.2715; 0.6653 0.1676 0.2715", "H": "0.1653 0.6676 0.2367; 0.6652 0.6676 0.2367; 0.6653 0.1677 0.2367; 0.1653 0.1676 0.2367"}}, "notes_on_the_results": {"doubts": ["The gap of the film is closed in r²SCAN+rVV10, so electrons may have moved between its faces or into empty states. Its k-mesh is then too coarse, so its energies and the vacuum's step are unsure, and no band edge is given.", "By formal charges, the crystal's polarisation and any moved ions leave over 11 μC/cm² on each face. So its energy and stress include those of the field and the changed polarisation throughout it, and aren't its faces' own.", "The bare film that its change counts from is only metastable, 0.69 J/m² over one that has left the phase, in r²SCAN+rVV10."]}, "run_times": ["a crystal's r²SCAN+rVV10 relaxation in VASP, with steps from PET-MAD (4 atoms): 162 s on 8 vCPUs (AMD EPYC).", "a search of the faces with the learned potential PET-MAD, 5 runs (12 to 56 atoms): 190 to 740 s each on 16 vCPUs (AMD EPYC, Intel Xeon).", "a film's r²SCAN+rVV10 relaxation in VASP, with steps from PET-MAD, 8 runs (56 atoms): 1,137 to 2,966 s each on 16 vCPUs (AMD EPYC, Intel Xeon).", "relaxations with the learned potential PET-MAD (56 atoms): 18 s on 8 vCPUs (Intel Xeon).", "a film's single points in VASP, in r²SCAN+rVV10, r²SCAN, PBEsol and the LDA, with Bader's charges by critic2 (56 atoms): 2,479 s on 16 vCPUs (AMD EPYC).", "a film's r²SCAN+rVV10 single point in VASP, as a triplet (56 atoms): 1,138 s on 16 vCPUs (Intel Xeon).", "a crystal's single points in VASP, in r²SCAN+rVV10, r²SCAN, PBEsol and the LDA, with Bader's charges by critic2, 3 runs (4 to 16 atoms): 78 to 229 s each on 8 vCPUs (AMD EPYC).", "a film's r²SCAN+rVV10 relaxation in VASP, with steps from PET-MAD, 2 runs (12 atoms): 295 to 1,958 s each on 8 vCPUs (AMD EPYC).", "a film's single points in VASP, in r²SCAN+rVV10, r²SCAN, PBEsol and the LDA, with Bader's charges by critic2 (12 atoms): 979 s on 8 vCPUs (AMD EPYC).", "a film's r²SCAN+rVV10 single point in VASP, as a triplet (12 atoms): 852 s on 8 vCPUs (AMD EPYC).", "a molecule's r²SCAN+rVV10 relaxation in VASP, and its single points in the other functionals (2 atoms): 496 s on 16 vCPUs (AMD EPYC).", "a crystal's one-shot HSE06 single point in VASP, after one in r²SCAN+rVV10, 2 runs (4 to 16 atoms): 73 to 93 s each on 8 vCPUs (AMD EPYC)."]}